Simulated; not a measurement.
{"formula": "CoMn(PO4)2", "space_group": "P1", "property": "Bader charges", "method": {"name": "r²SCAN+U (U = 2.3 eV on Co and 1.7 eV on Mn), with Bader's analysis of the density", "program": "our DFT code", "known_error": "In our tests on over 100 crystals, our DFT code's and VASP's mean charges of an element differed by 0.01 e in the median, and by about 0.3 e at most, in perchlorates, where our DFT code's match a calculation with all the electrons."}, "notes": ["Sites are numbered by element in the order of the structure's list, and are given only where an element's atoms differ by 0.05 e or more.", "A Bader charge is not an oxidation state: in a salt it's usually smaller, and in an alloy it also counts how the atoms share the space.", "Our own script averages the atoms' charges, and gives any maximum of the density on a bond between two like atoms of a non-metal or metalloid to those atoms.", "The remaining notes are on the crystal's structure and ground state.", "In our tests on oxides, the gap in r²SCAN with a U missed measured ones by 0.5 eV on average, and was about as often too wide as too narrow.", "r²SCAN+U can choose the wrong magnetic order, or give one to a crystal that really has none.", "With a U, an order of the d orbitals can distort a crystal far more than it really does."], "caution": "The crystal's structure or ground state is in some doubt; see the notes after the results.", "values": {"mean_charges_e": {"Co": 1.65, "Mn": 2.09, "P": 3.9, "O": -1.44}, "charges_of_unlike_sites_e": {"Co1": 1.9, "Co2": 1.52, "Co3": 1.52, "Mn1": 2.14, "Mn2": 2.15, "Mn3": 1.99, "O1": -1.48, "O2": -1.41, "O3": -1.47, "O4": -1.41, "O5": -1.48, "O6": -1.41, "O7": -1.46, "O8": -1.41, "O9": -1.42, "O10": -1.41, "O11": -1.41, "O12": -1.41, "O13": -1.41, "O14": -1.47, "O15": -1.41, "O16": -1.51, "O17": -1.42, "O18": -1.44, "O19": -1.4, "O20": -1.44, "O21": -1.46, "O22": -1.48, "O23": -1.51, "O24": -1.48}, "mean_basin_volumes_Å3": {"Co": 9.6, "Mn": 6.9, "P": 2.8, "O": 14.6}}, "structure": {"cell": {"a": 8.272, "b": 8.354, "c": 8.419, "alpha": 119.37, "beta": 90.67, "gamma": 118.82}, "sites": [["Co", "1a", 0, 0, 0], ["Co", "1a", 0.1397, 0.7131, 0.8568], ["Co", "1a", 0.6463, 0.7164, 0.362], ["Mn", "1a", 0.2854, 0.4302, 0.7184], ["Mn", "1a", 0.5013, 0.9977, 0.4996], ["Mn", "1a", 0.781, 0.4257, 0.2148], ["P", "1a", 0.1062, 0.9318, 0.6121], ["P", "1a", 0.1877, 0.5095, 0.1108], ["P", "1a", 0.3913, 0.2144, 0.3206], ["P", "1a", 0.5953, 0.9136, 0.8108], ["P", "1a", 0.6835, 0.4969, 0.8945], ["P", "1a", 0.8941, 0.2141, 0.4017], ["O", "1a", 0.0258, 0.5366, 0.1668], ["O", "1a", 0.0565, 0.3908, 0.6029], ["O", "1a", 0.0969, 0.891, 0.7723], ["O", "1a", 0.1561, 0.1641, 0.6911], ["O", "1a", 0.1593, 0.2954, 0.0569], ["O", "1a", 0.2079, 0.5454, 0.9438], ["O", "1a", 0.2294, 0.0321, 0.124], ["O", "1a", 0.262, 0.8985, 0.535], ["O", "1a", 0.3229, 0.3284, 0.4808], ["O", "1a", 0.3905, 0.6959, 0.2748], ["O", "1a", 0.393, 0.7248, 0.7846], ["O", "1a", 0.4638, 0.0952, 0.3583], ["O", "1a", 0.5272, 0.5343, 0.8586], ["O", "1a", 0.5547, 0.4017, 0.3101], ["O", "1a", 0.5804, 0.8838, 0.6117], ["O", "1a", 0.6207, 0.1226, 0.9683], ["O", "1a", 0.6388, 0.2713, 0.7343], ["O", "1a", 0.6904, 0.5248, 0.0914], ["O", "1a", 0.7279, 0.0357, 0.4237], ["O", "1a", 0.7596, 0.887, 0.8424], ["O", "1a", 0.8383, 0.3477, 0.3714], ["O", "1a", 0.8829, 0.6721, 0.9109], ["O", "1a", 0.9074, 0.7692, 0.4546], ["O", "1a", 0.9497, 0.0843, 0.2428]], "relaxed_in": "r²SCAN+U (U = 2.3 eV on Co and 1.7 eV on Mn)", "starting_structure": "a calculated one from the Materials Project"}, "ground_state": {"method": "r²SCAN+U", "program": "our DFT code", "energy_above_hull_meV_per_atom": 34, "magnetic_order": "ferrimagnetic", "kind_of_order_is_decided_in_this_method": false}, "notes_on_the_results": {"notes": ["The remaining notes are on the crystal's structure and ground state.", "The crystal's relaxation began in space group R3 with 36 atoms in the primitive cell, and didn't keep that symmetry.", "The magnetic order is undecided, since the lowest states are too close to rank with confidence."]}, "run_times": {"this_property": ["Our DFT code, r²SCAN+U single point with Bader charges (36 atoms, 120 k-points, spin-polarised): 3.9 min on 16 vCPUs (Intel Xeon)."]}}